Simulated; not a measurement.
{"formula": "V2C", "space_group": "Pbcn", "property": "plasma frequency and Fermi velocity", "method": {"name": "r²SCAN", "program": "The DFT code and BoltzTraP2 26.3.1", "known_error": "In our tests on 28 metals, its plasma frequencies missed the measured ones by 13% in the median and were mostly too high, most of all in the magnets Fe and FeSn, at 1.7 and 2.6 times the measured."}, "notes": ["BoltzTraP2 interpolated the bands from 1782 irreducible k-points. The sums over the Fermi surface are at 300 K, without spin–orbit coupling. The plasma frequency is Drude's, unscreened. All electrons are taken to have one mean free path λ, which isn't calculated. Correlations that make electrons heavier are left out.", "The remaining notes are on the crystal's structure and ground state.", "A real form can lie above another if it is made at high pressure or temperature. DFT can also misrank two forms, as r²SCAN puts rutile above anatase, and hcp Co above bcc."], "caution": "The crystal's structure or ground state is in some doubt; see the notes after the results.", "values": {"plasma_frequency_eV": 2.5, "rms_fermi_velocity_1e5_m_per_s": 2.37, "resistivity_times_mean_free_path_1e-16_ohm_m2": 19.8, "lowest_plasma_frequency_eV": 2.06, "highest_plasma_frequency_eV": 2.75, "resistivity_times_mean_free_path_along_best_axis_1e-16_ohm_m2": 17.1, "resistivity_times_mean_free_path_along_worst_axis_1e-16_ohm_m2": 27.3}, "structure": {"cell": {"a": 4.511, "b": 5.738, "c": 5.002}, "sites": [["V", "8d", 0.2427, 0.1169, 0.0757], ["C", "4c", 0, 0.3746, 0.25]], "relaxed_in": "r²SCAN", "starting_structure": "a measured one from the Crystallography Open Database"}, "ground_state": {"method": "r²SCAN", "program": "dft", "energy_above_hull_meV_per_atom": 9, "magnetic_order": "none"}, "notes_on_the_results": {"notes": ["The plasma frequency is 2.75 eV along c, 2.63 along a and 2.06 along b, with a root mean square of 2.50.", "The resistivity times λ is 17.1 × 10⁻¹⁶ Ω m² along c, 17.7 along a and 27.3 along b, with a harmonic mean of 19.8.", "The remaining notes are on the crystal's structure and ground state.", "The crystal lies 9 meV per atom above another structure of this formula, one built by analogy with a form of Nb₂C, in space group Pnma."]}, "run_times": {"this_property": ["r²SCAN single point with band energies, 8 runs (12 atoms, 350 k-points): from 8 s (bands at 320 k-points) to 26 s (bands at 270 k-points) on 16 vCPUs, summing to 2.2 min.", "BoltzTraP2, band interpolation and Boltzmann transport, 4 runs (12 atoms, 8 bands): from 3 s (108 irreducible k-points) to 18 s (1,782 irreducible k-points) on 4 vCPUs (AMD EPYC), summing to 29 s.", "Together these used 37 vCPU-minutes."]}}